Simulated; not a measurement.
{"formula": "Sr2CuO2Br2", "space_group": "I4/mmm", "property": "the electronic and static permittivities, Born charges and optical vibrations at Γ", "method": {"name": "the dielectric response, starting from the crystal as relaxed in HSE06+D3", "program": "Our DFT code for the ground state", "in_general": "Perturbation theory gives the electronic permittivity and, except in most magnets, the Born charges. Where it can't take the ground state's functional, another stands in. Harmonic vibrations give the ions' part. Against measurements, r²SCAN's electronic permittivity was typically 5% off (HSE06's 2%), at worst 31% high or 66% low, and the top frequency 3%. Across 120 crystals, r²SCAN's static permittivity was typically 4% off below 20, and 21% above. Our DFT code gives the electrons' response and force constants. A repeat uses VASP. Our own scripts take slopes where runs give only forces or Berry phases, impose symmetry and sum rules, find the modes, and apply Gonze and Lee's formulas."}, "structure": {"cell": {"a": 3.959, "c": 16.609}, "sites": [["Sr", "4e", 0, 0, 0.4009], ["Cu", "2a", 0, 0, 0], ["O", "4c", 0, 0.5, 0], ["Br", "4e", 0, 0, 0.1807]], "relaxed_in": "HSE06+D3", "starting_structure": "a calculated one from the Materials Project"}, "values": {"electronic_permittivity": null, "static_permittivity": null, "refractive_index": null, "birefringence": null, "lowest_optical_vibration_at_Γ_in_cm⁻¹": null, "highest_vibration_at_Γ_without_the_longitudinal_shift_in_cm⁻¹": null, "highest_vibration_at_Γ_with_the_longitudinal_shift_in_cm⁻¹": null}, "notes_on_the_results": {"notes": ["Permittivity: no result. Its electrons found their state only from a start with a U, so the response's own runs could settle in another."]}}